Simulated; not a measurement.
{"about": "The threshold displacement energy is the least kinetic energy that one atom of a crystal has to be given for a defect to be left behind. It decides which ions and electrons damage the crystal in plasma etching, ion implantation and electron microscopy, and it depends strongly on the direction of the kick.", "case": "Si, bonded to 4 Si, in Si (diamond structure), kicked in one direction (random direction 7, along [−0.49 −1 −0.87], 56° from pointing at a bonded neighbour)", "series": ["Displacing Si, bonded to 4 Si, in Si (diamond structure), as the kick's direction (indexed in cubic axes) changes", "Displacing an atom A, bonded to 4 A, in crystals A of the diamond structure, with the kick's direction fixed (random direction 7, along [−0.49 −1 −0.87], 56° from pointing at a bonded neighbour), as the crystal changes"], "method": "Born–Oppenheimer molecular dynamics in r²SCAN, in VASP (plane waves to 300 eV, the PAW files Si, one mean-value k-point, no spin, and Gaussian smearing of 0.1 eV), in a cell of 144 atoms at the lattice constants of r²SCAN. One atom of the relaxed crystal is given the kick, and our own velocity Verlet integrator moves the atoms on VASP's forces. Friction on the half of the atoms that lie farthest from the kick stands in for the rest of the crystal. A trajectory ends once every atom is back on a site of its own element, though not necessarily its first one, or once the damage has stopped changing. In this crystal the damage was watched for twice as long as in others, and wasn't relaxed, so it's read from the last, warm frame. Its thresholds may therefore be too low. In a test with a classical potential, 2 of the 18 vacancies that this rule found healed when they were relaxed, and one became a bond defect. In this crystal's own trajectories, some damage healed only after 0.6 to 1.2 ps, but all 16 of the thresholds' pairs that were followed to about 3 ps lasted. The kick is raised in strides of 20%, or more while no atom gets far, and the first stride that leaves damage is halved. Where an atom first went over 1.8 bonds and came back, at under two thirds of the threshold, the kicks 9.5% on either side are tried too.", "limits": "The nuclei are classical and start at rest, with no thermal or zero-point motion, which would blur the threshold. The electrons stay in their lowest state without spin, so excited states and doping play no part. The cell as a whole is neutral, though a vacancy and an interstitial in it can take opposite charges. Damage counts as lasting if it's still there at the end, however small the barrier to its healing, so much of it may not survive at room temperature. A stronger kick doesn't always leave more damage, and a narrow window of damage can be missed between the kicks that were tried, or below them.", "tests_of_the_method": "The cell's size, the friction and the rules for ending a trajectory were tested without DFT, on 180 thresholds in eight classical models of Si, diamond, SiC, GaN, CdTe, quartz and MgO, against longer runs in cells of about 4,000 atoms with no friction, and with the damage relaxed in both. Of the thresholds for any damage, 60% were the same and 86% within 20%, but 8% differed by over a factor of 1.5, and those for a vacancy and an interstitial did about as well. In the same models a search in steps of 9.5% found a lower window of damage in a tenth of the cases, a median 30% lower. The PAW files' errors at short range are from two free atoms' energy in r²SCAN, in VASP at 400 eV, less that with all electrons, in PySCF. Of 24 relaxed vacancy–interstitial pairs that were drawn at random (in Al2O3, AlN, GaAs, Ge, MgO, Si3N4, SiC, SiGe, SiO2), and run for 0.5 ps at about 250 K, 24 lasted. ", "lab_check": "In tetrahedral semiconductors this method passed its check against measurements. It sets r²SCAN's least threshold for a vacancy and an interstitial, over 10 to 16 directions, against one study's least threshold for each atom, as measured by irradiation with electrons: Si in Si, 10.4 against 12.9 eV (−19%, Loferski and Rappaport, Phys. Rev. 111, 432 (1958)); Ge in Ge, 9.52 against 14.5 eV (−34%, Loferski and Rappaport, Phys. Rev. 111, 432 (1958)); C in diamond, 31.1 against 35 eV (−11%, Phys. Rev. B 14, 3690 (1976)); C in SiC (3C), 18 against 21 eV (−14%, Limoge, C. R. Physique 9, 370 (2008)); As in GaAs, 10.4 against 10 eV (+4%, Barry et al., IEEE Trans. Nucl. Sci. 37, 1726 (1990)); P in InP, 10.4 against 8 eV (+30%, Massarani and Bourgoin, Phys. Rev. B 34, 2470 (1986)); Ga in GaN, 23.7 against 19 eV (+25%, IEEE Trans. Nucl. Sci. (2002)). The median error is 19%, against a pass mark of 25%. Of the 13 pairs whose measured values differ by a factor of 1.5 or more, 11 are in the right order, against a mark of 80%, and the error in their log ratios is 32% of those ratios' size, against a mark of 50%. Our rule for an empty site was changed after InP's first results had been seen. That is 7 of the 14 atoms that were planned, and the rest were left out for their cost and their little use in chips. Indium in InP wasn't among them, as its two measurements disagree (3 to 4 eV, and 6.7), but our 10.4 eV is at least 55% over both, and with 6.7 the pairs' order would just miss its mark. Our damage may be among any element and has to last only a picosecond or less, whereas a measurement is put down to one element, and sees only defects that last far longer.", "crystal_in_r²SCAN": {"name": "Si (diamond structure)", "axes_in_which_directions_are_indexed_Å": {"a": [5.44, 0.0, 0.0], "b": [0.0, 5.44, 0.0], "c": [0.0, 0.0, 5.44]}, "volume_per_atom_Å³": 20.12, "masses_Da": {"Si": 28.08}, "shortest_distance_between_the_supercell's_images_Å": 15.9, "the_struck_atom's_bonds_Å": {"Si": [2.36, 2.36, 2.36, 2.36]}, "the_struck_atom's_Bader_charge": 0.0, "mean_Bader_charges": {"Si": 0.0}}, "direction": {"name": "random direction 7, along [−0.49 −1 −0.87], 56° from pointing at a bonded neighbour", "unit_vector": [-0.348, -0.707, -0.615], "atoms_near_its_line": [{"element": "Si", "ahead_Å": 0.35, "aside_Å": 2.33}, {"element": "Si", "ahead_Å": 0.6, "aside_Å": 2.28}, {"element": "Si", "ahead_Å": 1.33, "aside_Å": 1.95}, {"element": "Si", "ahead_Å": 3.6, "aside_Å": 1.36}, {"element": "Si", "ahead_Å": 3.95, "aside_Å": 2.19}, {"element": "Si", "ahead_Å": 4.2, "aside_Å": 1.66}]}, "threshold_displacement_energy_in_r²SCAN": {"for_any_lasting_damage": {"eV": 18.0, "between_eV": [17.2, 18.8]}, "for_a_vacancy_and_an_interstitial": {"eV": 18.0, "between_eV": [17.2, 18.8]}, "about": "Each is the middle of the two kicks that it lies between. The second needs an empty site: one that is left over when as many sites as possible are each given an atom of their own, within 0.8 of their shortest bond, or 0.65 for an atom of another element that has a nearer site. Since this crystal's frames are warm, the atom that started on a site also fills it from within a whole bond, if it's on no other site. The second is usually sought up to three times the first, or 153 eV. The first also counts switched bonds and swapped atoms. Either counts damage among any of the crystal's elements, and not only the struck one."}, "kicks_tried_in_r²SCAN": [{"kick_eV": 6.91, "outcome": "no damage: the crystal healed", "farthest_move_of_the_struck_atom_Å": 2.26, "most_kinetic_energy_of_another_atom_eV": 2.2, "fs": 185, "steps": 58, "drift_in_energy_as_percent_of_the_kick": 0.1}, {"kick_eV": 8.29, "outcome": "no damage: the crystal healed", "farthest_move_of_the_struck_atom_Å": 2.66, "most_kinetic_energy_of_another_atom_eV": 2.4, "fs": 208, "steps": 67, "drift_in_energy_as_percent_of_the_kick": 0.1}, {"kick_eV": 9.95, "outcome": "no damage: the crystal healed", "farthest_move_of_the_struck_atom_Å": 3.21, "most_kinetic_energy_of_another_atom_eV": 4.2, "fs": 368, "steps": 119, "drift_in_energy_as_percent_of_the_kick": 0.2}, {"kick_eV": 11.9, "outcome": "no damage: the crystal healed, after 3 Si atoms had changed places", "farthest_move_of_the_struck_atom_Å": 5.06, "most_kinetic_energy_of_another_atom_eV": 1.3, "fs": 805, "steps": 188, "drift_in_energy_as_percent_of_the_kick": 0.0}, {"kick_eV": 14.3, "outcome": "no damage: the crystal healed, after 3 Si atoms had changed places", "farthest_move_of_the_struck_atom_Å": 5.23, "most_kinetic_energy_of_another_atom_eV": 1.1, "fs": 808, "steps": 199, "drift_in_energy_as_percent_of_the_kick": -0.2}, {"kick_eV": 17.2, "outcome": "no damage: the crystal healed", "farthest_move_of_the_struck_atom_Å": 5.43, "most_kinetic_energy_of_another_atom_eV": 2.8, "fs": 580, "steps": 172, "drift_in_energy_as_percent_of_the_kick": -0.6}, {"kick_eV": 18.8, "outcome": "damage (empty sites: 1 Si; atoms between sites or sharing one: 1 Si)", "farthest_move_of_the_struck_atom_Å": 5.51, "most_kinetic_energy_of_another_atom_eV": 3.4, "fs": 616, "steps": 172, "drift_in_energy_as_percent_of_the_kick": -0.4}, {"kick_eV": 20.6, "outcome": "counted as a vacancy and an interstitial: a chain of replacements ran 15.9 Å, right across the periodic cell, and its last atom filled the image of its own vacancy, which in a large crystal wouldn't be there", "farthest_move_of_the_struck_atom_Å": 7.4, "most_kinetic_energy_of_another_atom_eV": 4.5, "fs": 394, "steps": 143, "drift_in_energy_as_percent_of_the_kick": -0.5}], "course_of_the_weakest_damaging_kick_in_r²SCAN": {"kick_eV": 18.8, "columns": ["fs", "the struck atom's distance from its site, Å", "its kinetic energy, eV", "the cell's potential energy, eV"], "rows": [[3.99, 0.45, 17.8, 1.01], [5.0, 0.56, 17.36, 1.44], [8.14, 0.9, 15.98, 2.75], [11.4, 1.23, 14.88, 3.67], [17.07, 1.79, 13.46, 4.84], [24.42, 2.45, 10.44, 7.73], [37.6, 3.42, 7.28, 9.79], [55.45, 4.6, 6.76, 10.34], [81.89, 5.5, 0.09, 13.7], [122.86, 5.4, 0.03, 14.02]], "highest_potential_energy": {"eV": 14.85, "as_percent_of_the_kick": 79, "fs": 134.9, "the_struck_atom's_distance_from_its_site_Å": 5.42}, "most_kinetic_energy_of_another_atom": {"element": "Si", "eV": 3.43, "fs": 93.2}, "closest_approaches_Å": {"Si–Si": 1.83}, "error_of_the_PAW_files_for_two_free_atoms_that_close_as_percent_of_the_kick": "No two atoms came within the range that was tested."}, "what_it_leaves_in_r²SCAN": {"kick_eV": 18.8, "the_struck_atom_ends": "between sites, 4.3 Å from its start", "empty_sites": [{"element": "Si", "from_the_struck_atom's_site_Å": 2.36}], "atoms_out_of_place": 1, "those_atoms": [{"atom": "the struck Si (number 0)", "moved_Å": 4.31, "nearest_site": "Si", "from_that_site_Å": 1.91, "from_the_nearest_empty_site_or_its_periodic_image_Å": 3.99, "neighbours_Å": [["Si", 2.35], ["Si", 2.37], ["Si", 2.56], ["Si", 2.56], ["Si", 2.61], ["Si", 2.75]]}], "atoms_that_took_a_like_atom's_site": 1}, "energies_by_method": {"about": "Single points in VASP, without spin, on the r²SCAN structures from the kick of 18.8 eV, each less the perfect cell's energy in the same method. They show how far the methods agree on the energies behind the threshold, and aren't thresholds themselves.", "potential_energy_of_its_highest_frame": {"r²SCAN": {"eV": 14.85}, "PBEsol": {"eV": 12.44, "percent_over_r²SCAN": -16.3}, "RPBE": {"eV": 13.21, "percent_over_r²SCAN": -11.1}, "HSE06": {"eV": 15.29, "percent_over_r²SCAN": 3.0}, "with_other_settings": {"r²SCAN on four k-points": {"eV": 14.84, "percent_over_r²SCAN": -0.1}}, "the_methods_agree_on_its_sign": true}}, "projectiles_from_r²SCAN's_threshold_for_any_damage": {"about": "The least energy with which each could hand a free atom of this element 18.0 eV, in one head-on collision. These aren't a real ion's thresholds: it loses energy on its way in and pushes on several atoms at once, but in a compound can hand on more by way of another element's atom.", "ions_eV": {"H": 135.0, "He": 41.2, "B": 22.4, "F": 18.7, "Ar": 18.6, "As": 22.7, "Xe": 31.0}, "electron_keV": 194.0}, "structures": {"about": "Lengths are in Å, positions are Cartesian, and atoms are counted from 0.", "primitive_cell": {"symbols": ["Si", "Si"], "cell": [[0.0, 2.72, 2.72], [2.72, 0.0, 2.72], [2.72, 2.72, 0.0]], "positions": [[4.0801, 4.0801, 4.0801], [0.0, 0.0, 0.0]]}, "struck_atom_of_the_primitive_cell": 0, "supercell_in_primitive_vectors": [[-5, 2, 2], [-2, 5, -1], [-1, -2, -2]], "struck_atom_of_the_supercell": {"number": 0, "starts_at": [12.24, -17.68, -4.08]}, "supercell_after_the_kick_of_18.8_eV": {"symbols": ["Si", "Si", "Si", "Si", "Si", "Si", "Si", "Si", "Si", "Si", "Si", "Si", "Si", "Si", "Si", "Si", "Si", "Si", "Si", "Si", "Si", "Si", "Si", "Si", "Si", "Si", "Si", "Si", "Si", "Si", "Si", "Si", "Si", "Si", "Si", "Si", "Si", "Si", "Si", "Si", "Si", "Si", "Si", "Si", "Si", "Si", "Si", "Si", "Si", "Si", "Si", "Si", "Si", "Si", "Si", "Si", "Si", "Si", "Si", "Si", "Si", "Si", "Si", "Si", "Si", "Si", "Si", "Si", "Si", "Si", "Si", "Si", "Si", "Si", "Si", "Si", "Si", "Si", "Si", "Si", "Si", "Si", "Si", "Si", "Si", "Si", "Si", "Si", "Si", "Si", "Si", "Si", "Si", "Si", "Si", "Si", "Si", "Si", "Si", "Si", "Si", "Si", "Si", "Si", "Si", "Si", "Si", "Si", "Si", "Si", "Si", "Si", "Si", "Si", "Si", "Si", "Si", "Si", "Si", "Si", "Si", "Si", "Si", "Si", "Si", "Si", "Si", "Si", "Si", "Si", "Si", "Si", "Si", "Si", "Si", "Si", "Si", "Si", "Si", "Si", "Si", "Si", "Si", "Si"], "cell": [[10.8802, -8.1601, -8.1601], [10.8802, -8.1601, 8.1601], [-10.8802, -8.1601, -8.1601]], "positions": [[10.03, -20.45, -6.54], [8.28, -21.79, -8.17], [17.76, -14.89, -1.29], [12.71, -18.21, -4.64], [6.85, -12.23, -9.54], [2.75, -16.34, -13.67], [9.49, -12.23, -6.81], [5.38, -16.3, -10.95], [9.56, -15.09, -4.19], [5.38, -19.03, -8.17], [12.18, -12.26, -4.1], [8.09, -16.32, -8.25], [12.25, -15.1, -1.49], [8.15, -19.07, -5.48], [14.95, -12.27, -1.36], [11.07, -16.46, -5.4], [17.59, -9.5, -1.42], [13.62, -13.62, -5.36], [17.57, -12.24, 1.35], [13.62, -16.51, -2.87], [20.39, -9.47, 1.21], [16.37, -13.56, -2.69], [4.12, -9.5, -9.48], [0.2, -13.92, -13.37], [6.79, -9.54, -6.79], [2.79, -13.58, -10.87], [9.44, -7.0, -6.83], [5.43, -10.88, -10.84], [6.83, -12.27, -4.08], [2.71, -16.3, -8.14], [9.51, -9.51, -3.96], [5.46, -13.56, -8.16], [12.45, -6.98, -3.93], [8.15, -10.84, -8.17], [9.57, -12.3, -1.37], [5.44, -16.28, -5.47], [12.28, -9.56, -1.32], [8.24, -13.67, -5.44], [14.98, -6.8, -1.32], [10.79, -10.86, -5.43], [12.28, -12.27, 1.36], [8.17, -16.41, -2.86], [14.95, -9.53, 1.39], [10.87, -13.72, -2.78], [17.68, -6.75, 1.37], [13.61, -10.89, -2.77], [17.57, -9.49, 4.06], [13.55, -13.66, -0.06], [1.34, -9.56, -6.83], [-2.8, -13.71, -10.88], [4.06, -6.8, -6.84], [0.19, -10.98, -11.08], [4.08, -9.54, -4.07], [-0.01, -13.65, -8.15], [6.66, -6.88, -4.07], [2.74, -10.85, -8.16], [9.48, -4.21, -3.99], [5.51, -8.12, -8.12], [6.7, -9.55, -1.29], [2.71, -13.59, -5.44], [9.5, -6.89, -1.32], [5.44, -10.91, -5.44], [12.23, -4.11, -1.39], [8.11, -8.26, -5.34], [6.8, -12.18, 1.42], [2.7, -16.29, -2.66], [9.52, -9.52, 1.39], [5.46, -13.63, -2.67], [12.23, -6.83, 1.41], [8.15, -10.9, -2.64], [14.94, -4.06, 1.35], [10.92, -8.23, -2.62], [12.26, -9.51, 4.12], [8.15, -13.57, 0.02], [14.96, -6.8, 4.09], [10.91, -10.91, 0.02], [17.81, -6.86, 6.73], [13.57, -10.89, 2.74], [-1.3, -6.8, -6.87], [-5.42, -10.85, -10.89], [1.4, -6.79, -4.09], [-2.6, -10.89, -8.26], [4.08, -4.04, -4.05], [0.01, -8.24, -8.25], [1.5, -9.43, -1.39], [-2.71, -13.58, -5.44], [4.12, -6.72, -1.33], [-0.11, -10.84, -5.49], [6.78, -4.03, -1.32], [2.71, -8.2, -5.46], [9.6, -1.44, -1.53], [5.37, -5.39, -5.47], [3.86, -9.51, 1.64], [-0.02, -13.55, -2.89], [6.82, -6.78, 1.37], [2.76, -10.91, -2.72], [9.5, -4.12, 1.34], [5.35, -8.2, -2.64], [6.83, -9.47, 4.18], [2.67, -13.64, 0.03], [9.48, -6.81, 4.03], [5.32, -10.86, 0.18], [12.21, -4.0, 4.02], [8.11, -8.22, 0.02], [12.11, -6.79, 6.8], [8.15, -10.82, 2.77], [14.95, -4.07, 6.87], [10.88, -8.17, 2.77], [-1.34, -4.05, -4.12], [-5.39, -8.12, -8.18], [-1.37, -6.8, -1.39], [-5.39, -10.92, -5.53], [1.35, -4.06, -1.37], [-2.72, -8.09, -5.49], [4.13, -1.37, -1.35], [0.03, -5.45, -5.45], [1.33, -6.8, 1.39], [-2.78, -10.77, -2.8], [4.05, -4.13, 1.39], [0.02, -8.12, -2.72], [6.89, -1.37, 1.29], [2.73, -5.41, -2.71], [4.14, -6.77, 4.13], [0.11, -10.69, -0.13], [6.82, -4.08, 4.05], [2.8, -8.09, 0.08], [9.49, -1.27, 4.07], [5.45, -5.41, 0.05], [9.56, -3.99, 6.62], [5.44, -8.15, 2.79], [12.39, -3.94, 9.83], [8.18, -8.11, 5.44], [-1.42, -1.4, -1.44], [-5.52, -5.3, -5.41], [1.36, -1.42, 1.37], [-2.69, -5.44, -2.78], [4.09, 1.4, 1.38], [-0.01, -2.71, -2.72], [4.11, -1.38, 3.98], [-0.02, -5.43, -0.02], [6.75, 1.41, 4.03], [2.74, -2.75, 0.0], [3.93, 4.26, 4.1], [-0.04, -0.15, -0.01]]}}, "run_times": ["r²SCAN relaxation of the crystal's own cell in VASP (2 atoms): 25 s on 16 vCPUs (AMD EPYC).", "r²SCAN relaxation in VASP (144 atoms): 186 s on 32 vCPUs (AMD EPYC).", "a leg of a r²SCAN trajectory in VASP, 13 runs (144 atoms): 654 to 3,642 s each on 32 vCPUs (AMD EPYC, Intel Xeon).", "single points in VASP (r²SCAN, PBEsol, RPBE), 2 runs (144 atoms): 96 to 143 s each on 32 vCPUs (Intel Xeon).", "single point in VASP (r²SCAN), 2 runs (144 atoms): 184 to 218 s each on 32 vCPUs (AMD EPYC, Intel Xeon).", "single points in VASP (r²SCAN, HSE06), 2 runs (144 atoms): 1,165 to 1,263 s each on 32 vCPUs (AMD EPYC, Intel Xeon).", "r²SCAN single point in VASP, with Bader's charges by critic2 (144 atoms): 74 s on 32 vCPUs (AMD EPYC)."]}